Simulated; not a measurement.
{"formula": "NaCoPuCl6", "space_group": "P-31c", "property": "magnetic ground state among collinear orders", "method": {"name": "r²SCAN+U (U = 2.3 eV on Co and 1 eV on Pu)", "program": "dft", "known_error": "On oxides and halides with a U in our tests, it told rightly whether a magnet has a net moment or is an antiferromagnet in 158 of 184, missed measured ordered moments by 0.3 μB on average, and gave an order to 10 of 11 that really have none."}, "notes": ["The moments are spins alone, and a site's is that within a sphere whose radius is about 0.4 of its atom's shortest bond.", "The values with spin–orbit coupling rest on a further run, with no atom moved and the spins started along c. All the others leave it out. A small change in an actinide's spin doesn't show that the coupling matters little.", "The moments on plutonium are the spins alone, without the orbital moment, which opposes the spin and is usually as large or larger. The real moments on plutonium, and their order, may be quite different, or they may vanish. With five 5f electrons plutonium's real moment is about 1 μB at most, and with six it is zero, so a larger spin here doesn't mean a larger real moment.", "In our tests on five chlorides and bromides, the gap in r²SCAN with a U was up to 1.5 eV too narrow.", "With spin–orbit coupling a gap in r²SCAN+U is usually too narrow, so it needn't be nearer the real one than the gap without."], "caution": "Some of these results are doubtful; see the notes after them.", "structure": {"cell": {"a": 6.703, "c": 12.074}, "sites": [["Na", "2b", 0, 0, 0], ["Co", "2c", "1/3", "2/3", 0.25], ["Pu", "2d", "2/3", "1/3", 0.25], ["Cl", "12i", 0.0303, 0.3656, 0.1323]], "relaxed_in": "r²SCAN+U (U = 2.3 eV on Co and 1 eV on Pu)", "starting_structure": "a calculated one from the Alexandria database"}, "values": {"magnetic_order": "antiferromagnetic", "kind_of_order_is_decided_in_this_method": false, "net_moment_μB_per_formula_unit": 0.0, "site_moments_μB": {"Co": [2.69, -2.69], "Pu": [4.72, -4.72], "Cl": [0.05, -0.05]}, "with_spin_orbit": {"sizes_of_spin_moments_μB": {"Co": 2.68, "Pu": 4.56}}, "without_it_on_the_same_k_points": {"sizes_of_spin_moments_μB": {"Co": 2.69, "Pu": 4.72}}, "list_of_orders": [{"order": "the ground state's order (spins opposed in all of the Co–Pu pairs at 3.86 Å, all at 3.88 Å and none at 6.04 Å)", "energy_meV_per_magnetic_atom": -5.4}, {"order": "spins opposed in all of the Co–Pu pairs at 3.86 Å, all at 3.88 Å and half at 6.04 Å", "energy_meV_per_magnetic_atom": -5.3}, {"order": "Co opposed to Pu (spins opposed in all of the Co–Pu pairs at 3.86 Å, all at 3.88 Å and all at 6.04 Å)", "energy_meV_per_magnetic_atom": -5.2}, {"order": "spins opposed in all of the Co–Pu pairs at 3.86 Å, half at 3.88 Å and none at 6.04 Å", "energy_meV_per_magnetic_atom": -3.8}, {"order": "parallel spins", "energy_meV_per_magnetic_atom": 0}]}, "ground_state": {"method": "r²SCAN+U", "program": "dft", "energy_above_hull_meV_per_atom": 33}, "notes_on_the_results": {"notes": ["By their coarse meshes of k-points, the list's energies can be several meV off.", "The magnetic order is undecided, since the lowest states are too close to rank with confidence. One of them has a net moment of 2.0 μB per formula unit, and the values are for another. Spins are opposed in all of the Co–Pu pairs at 3.87 Å. The spins form alternating (100) layers, 1.9 to 3.9 Å apart.", "This is the lowest state found from 22 collinear starts. The list's distances and energies, per Co or Pu atom, are from rougher runs with fewer k-points, on the structure relaxed from parallel spins. With the two compared states relaxed and with the full k-points, this state lies 5.4 meV per Co or Pu atom below parallel spins. The list leaves out further states, from −3.8 up.", "An order of the f orbitals strains the crystal by up to 0.3%, which is averaged out in the structure that is given.", "The electrons with a U may settle in several states, and this is the lowest that a search found in this cell. The orbitals with a U have less symmetry than the starting structure, and the atoms were free to follow."]}}